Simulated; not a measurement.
{"formula": "Mg2ZnO3", "space_group": "P-3m1", "property": "Seebeck coefficient against doping and temperature", "of": {"carriers": "electrons"}, "method": {"name": "Boltzmann equation at a constant relaxation time, on HSE06's bands with spin–orbit coupling, as our own script fitted them to its levels and r²SCAN's", "program": "The DFT code and BoltzTraP2 26.3.1"}, "notes": ["BoltzTraP2 interpolated the bands from 203 k-points that symmetry leaves distinct, and misses further points near the edges by about 1 meV.", "Each mass is that of one parabolic band with as many electrons and the same conductivity or Seebeck coefficient.", "The values without an axis are for grains of all orientations side by side.", "While one sign of carrier conducts, the coefficient depends on how the relaxation time changes with energy, and not on its length. The second set of values has scattering in proportion to the density of states, which in doped crystals missed measurements by more, nearly always falling short, and sometimes had the wrong sign.", "The highest power factor is sought among the dopings of 10¹⁷ to 10²¹ per cm³ that give the coefficient the carriers' own sign, and leave the Fermi level within 0.5 eV of the gap.", "Doping only moves the Fermi level in the static crystal's bands, which is crude at 10²¹ per cm³. Phonon drag and polarons are left out, and whether the crystal can be so doped or so heated isn't calculated.", "The remaining notes are on the crystal's structure and ground state.", "The gap in r²SCAN is typically 20 to 30% too narrow, by our tests."], "caution": "Some of these results are doubtful; see the notes after them.", "structure": {"cell": {"a": 2.991, "c": 7.307}, "sites": [["Mg", "2d", "1/3", "2/3", 0.3341], ["Zn", "1a", 0, 0, 0], ["O", "1b", 0, 0, 0.5], ["O", "2d", "1/3", "2/3", 0.8283]], "relaxed_in": "r²SCAN", "starting_structure": "a calculated one from the Materials Project"}, "values": {"net_doping_per_cm3": [1e+18, 1e+19, 1e+20, 1e+21], "seebeck_coefficient_microvolt_per_K": {"300 K": [-352, -168, -47, null], "600 K": [-442, -249, -90, null], "900 K": [-496, -300, -126, null]}, "seebeck_coefficient_with_scattering_by_density_of_states_microvolt_per_K": {"300 K": [-303, -128, -27, null], "600 K": [-393, -203, -57, null], "900 K": [-445, -251, -85, null]}, "seebeck_coefficient_by_axis_microvolt_per_K": {"a": {"300 K": [-353, -168, -47, null], "600 K": [-442, -249, -90, null], "900 K": [-496, -301, -127, null]}, "c": {"300 K": [-351, -167, -46, null], "600 K": [-441, -248, -89, null], "900 K": [-494, -298, -124, null]}}, "conductivity_over_relaxation_time_1e18_per_ohm_m_s": {"300 K": [0.083, 0.82, 7.7, null], "600 K": [0.081, 0.8, 7.6, null], "900 K": [0.078, 0.78, 7.4, null]}, "conductivity_over_relaxation_time_by_axis_1e18_per_ohm_m_s": {"a": {"300 K": [0.083, 0.83, 7.8, null], "600 K": [0.081, 0.81, 7.7, null], "900 K": [0.079, 0.79, 7.5, null]}, "c": {"300 K": [0.083, 0.81, 7.5, null], "600 K": [0.08, 0.79, 7.4, null], "900 K": [0.077, 0.76, 7.2, null]}}, "fermi_level_above_the_conduction_band_bottom_eV": {"300 K": [-0.04, 0.04, 0.22, null], "600 K": [-0.13, 0.0, 0.21, null], "900 K": [-0.25, -0.06, 0.2, null]}, "conductivity_mass_in_electron_masses": {"300 K": [0.34, 0.34, 0.37, null], "600 K": [0.35, 0.35, 0.37, null], "900 K": [0.36, 0.36, 0.38, null]}, "seebeck_mass_in_electron_masses": {"300 K": [0.33, 0.33, 0.34, null], "600 K": [0.34, 0.34, 0.34, null], "900 K": [0.34, 0.34, 0.35, null]}, "highest_power_factor_over_relaxation_time_1e10_W_per_m_K2_s": {"300 K": 2.4, "600 K": 6.6, "900 K": 12}, "doping_at_that_power_factor_per_cm3": {"300 K": 2e+19, "600 K": 5e+19, "900 K": 9e+19}, "seebeck_coefficient_at_that_power_factor_microvolt_per_K": {"300 K": -131, "600 K": -135, "900 K": -136}, "gap_of_these_bands_eV": 4.96}, "ground_state": {"method": "r²SCAN", "program": "dft", "energy_above_hull_meV_per_atom": 34, "magnetic_order": "none"}, "notes_on_the_results": {"notes": ["The bands are r²SCAN's, corrected by a fit to HSE06's own levels at 65 k-points. Near the edges the fit misses a point that is left out of it by about 2 meV, on average.", "The bands have a gap of 4.96 eV, against a gap of 3.89 eV in r²SCAN with spin–orbit coupling.", "Within 0.3 eV of their bottom, the conduction bands have minima at Γ (one valley).", "A null Seebeck coefficient at one doping is where the Fermi level would lie over 0.5 eV beyond the gap, which wasn't calculated.", "The remaining notes are on the crystal's structure and ground state.", "Learned potentials relaxed some other structures of this formula and put them higher, and DFT didn't calculate them, so one may still be lower."], "on_the_method": {"known_error": "In our only tests with gaps over 1 eV in r²SCAN, on three oxides and TiCoSb, whose gaps reach 2.2 eV, it fell short of all 14 measured coefficients, typically by a third."}}, "run_times": {"this_property": ["r²SCAN+SOC single point with band energies, 4 runs (6 atoms, 243 k-points): from 7 s (bands at 4 k-points) to 16 s (bands at 78 k-points) on 4 vCPUs (AMD EPYC), summing to 44 s.", "r²SCAN+SOC single point with band energies (6 atoms, 243 k-points, bands at 125 k-points): 8 s on 16 vCPUs (AMD EPYC).", "Gaussian-process model of a hybrid's correction to the bands, 3 runs: 1 to 2 s each on 4 vCPUs (AMD EPYC), summing to 4 s.", "HSE06+SOC single point with band energies, 2 runs (6 atoms, 147 k-points, light settings): 39 s (bands at 20 k-points) and 57 s (bands at 25 k-points) on 16 vCPUs (AMD EPYC).", "BoltzTraP2, band interpolation and Boltzmann transport (6 atoms, 8 bands, 203 irreducible k-points): 12 s on 4 vCPUs (AMD EPYC).", "BoltzTraP2, band interpolation and search for valleys (6 atoms, 8 bands, 203 irreducible k-points): 6 s on 4 vCPUs (AMD EPYC).", "Together these used 32 vCPU-minutes."]}}